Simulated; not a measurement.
{"material": "amorphous Si₂N₂O", "defect": "interstitial Li", "method": "These results are calculated by density functional theory, in the hybrid HSE06 unless a key names another functional. The film is modelled by 6 periodic cells, with no surface, which were chosen from 32 for a low energy, a wide gap and few dangling bonds. First the learned potential PET-MAD-S 1.6 quenched 1 from the melt at about 60 K/ps, with springs to keep hot anions from pairing; learned NEP potentials quenched 5 from the melt at about 4 K/ps and a chosen density, with springs against gas molecules, and the learned PET-MAD-S 1.6 annealed those. r²SCAN then aged each by keeping whichever of over 100 local disturbances lowered it, and r²SCAN+rVV10 relaxed it to zero stress. Plain r²SCAN then relaxed its atoms once more. Each site is a random hollow of a cell. The film only relaxes about the defect, and isn't melted or annealed with it, so an impurity that was there during growth may be bonded otherwise. The search can move the defect by a bond or more, and to another place at each charge. Our plane-wave PAW DFT code relaxed each charge at fixed volume and spin, first in r²SCAN (500 eV) from distorted starts and from the neighbouring charges' structures, and then in HSE06 (450 eV) from the best of those, at the k-point (¼, ¼, ¼), with Γ too for the band edges. Spin–orbit coupling and zero-point motion are left out. Charged cells have Kumagai and Oba's correction, and vertical levels that of Gake et al., both in our own code, with the film's dielectric constants from perturbation theory in r²SCAN, at Γ in one to three of its cells.", "known_error": "In our tests, mostly on vacancies, H and main-group guests in oxides and nitrides, a site's thermodynamic level in HSE06 moved by 0.05 eV in VASP at the same structures (root mean square), by 0.2 in a cell four times as large, and by 0.2 with 60% more starts, which moved a mean of six sites by 0.1. Most hardly moved, and a few by 1 eV or more. Those starts moved HSE06's vertical levels by 0.4 eV, and formation energies in both HSE06 and r²SCAN by 0.2, apart from two sites in Si₃N₄. Where we compared them, HSE06's gaps of such cells lay from about 1.5 eV under measured ones (SiO₂ and AlN) to about 1 over (Nb₂O₅), so whether a level near an edge is in a real film's gap isn't settled.", "check_against_measurements": "We found no measured level of an identified defect in an amorphous nitride. In HSE06, eleven vertical levels in amorphous oxides were 0.9 eV from measured absorption, photoemission and detrapping energies (root mean square), which misses our bar of 0.6, though an absorption also has the attraction that these leave out. The error in a change was 1.2 eV, against 2.1 for predicting none. HSE06's thermodynamic levels in two silicate glasses failed against redox potentials in melts: under 80% of pairs were in order, and changes were worse than predicting none. A melt compensates each charge and these cells don't, and the errors follow the defect's charge, by about 1 eV for each unit.", "definitions": "A level is the Fermi level at which two relaxed charges are equal in energy, whatever barrier lies between them. A vertical level keeps the atoms of its first charge, and has no attraction between electron and hole. Each method's edges are its own highest filled and lowest empty levels of the same cell with nothing added. They can be tail states, and they and the film's own traps can lie on the miscoordinated atoms that a fast quench leaves. U is the level at which a charge gains an electron less that at which it loses one. It is given only at sites where every carrier is on or beside the defect, and the spin on the Li changes in both steps with no bond between anions made or broken, so its mean needn't be the difference of the mean levels. A carrier counts as spread if under about half of it lies in a sphere of 15 atoms' volume. So small a cell can't hold a shallow, hydrogen-like state. A state with no unpaired electron is spin-restricted. Each method has its own state of each charge, which is the lowest that it found, except that one with a spread carrier has to be 0.7 eV lower to count, and one with a carrier trapped elsewhere 0.5 eV. Charges that weren't tried can be lower, as the film itself can trap further carriers. A bond is any contact within 0.45 Å of the covalent radii's sum that no third atom bridges at over 80°. Formation energies have the Fermi level at the method's own valence edge, and exchange atoms with bcc Li. They leave out what the glass itself gained, where undoing the defect shows a gain. If the Li held all the change, its formal valence would be the charge. An atom's spin or share is that in its Voronoi cell.", "charges_tried": ["+1", "0"], "site": "1 of 6", "place_angstrom": [6.46, 9.57, 8.79], "the_host_cells_atoms_by_number_of_bonds_in_r2scan": {"N": {"3": 44}, "O": {"2": 22}, "Si": {"4": 44}}, "structure_before_relaxing_made_from_the_r2scan_host": {"lattice_angstrom": [[11.022, -0.137, 0.061], [-0.137, 10.921, 0.035], [0.061, 0.035, 10.791]], "positions_angstrom": {"N1": [3.45, 0.89, 3.95], "N2": [7.99, 3.3, 9.17], "N3": [1.53, 9.65, 4.34], "N4": [6.12, 5.06, 7.89], "N5": [3.49, 0.44, 9.02], "N6": [10.26, 2.83, 3.14], "N7": [5.55, 7.4, 6.23], "N8": [6.37, 1.04, 4.39], "N9": [5.03, 4.61, 10.49], "N10": [3.64, 9.05, 10.58], "N11": [4.93, 0.68, 6.58], "N12": [4.88, 2.7, 8.5], "N13": [4.54, 2.79, 2.05], "N14": [6.62, 2.12, 0.44], "N15": [1.38, 8.79, 1.58], "N16": [0.16, 9.2, 6.72], "N17": [6.08, 4.74, 2.17], "N18": [4.64, 6.94, 9.14], "N19": [0.5, 1.02, 10.42], "N20": [4.67, 9.4, 4.94], "N21": [1.73, 7.89, 9.53], "N22": [10.86, 1.03, 7.78], "N23": [0.22, 6.28, 5.93], "N24": [6.95, 2.76, 6.6], "N25": [2.53, 2.38, 7.16], "N26": [7.3, 9.43, 4.46], "N27": [10.36, 9.59, 9.31], "N28": [8.84, 5.11, 7.34], "N29": [10.56, 7.89, 3.03], "N30": [3.05, 0.75, 0.91], "N31": [2.53, 7.8, 6.18], "N32": [8.3, 6.75, 2.13], "N33": [10.37, 7.36, 0.24], "N34": [9.1, 0.98, 10.05], "N35": [9.21, 7.87, 5.26], "N36": [0.75, 1.43, 5.12], "N37": [8.6, 5.72, 10.04], "N38": [2.05, 6.96, 3.7], "N39": [0.64, 3.85, 7.04], "N40": [9.26, 0.19, 4.24], "N41": [9.79, 4.44, 0.94], "N42": [3.1, 6.57, 0.95], "N43": [4.09, 9.12, 7.78], "N44": [10.11, 7.2, 8.21], "O45": [8.88, 10.09, 6.84], "O46": [9.87, 9.85, 1.2], "O47": [10.54, 3.34, 9.5], "O48": [2.37, 10.61, 6.56], "O49": [6.84, 0.93, 8.58], "O50": [6.06, 7.17, 3.55], "O51": [3.49, 4.93, 3.18], "O52": [5.25, 3.57, 4.64], "O53": [3.29, 4.76, 8.22], "O54": [2.64, 5.07, 5.75], "O55": [0.96, 5.16, 2.22], "O56": [7.74, 3.3, 3.99], "O57": [2.48, 2.73, 9.91], "O58": [1.22, 2.88, 1.32], "O59": [0.76, 0.7, 2.84], "O60": [7.61, 0.08, 2.02], "O61": [5.17, 0.2, 2.26], "O62": [9.73, 3.52, 5.61], "O63": [5.55, 10.76, 10.72], "O64": [5.86, 6.99, 0.84], "O65": [9.43, 5.41, 3.97], "O66": [7.38, 7.38, 8.23], "Si67": [5.92, 6.76, 7.84], "Si68": [9.25, 3.81, 4.11], "Si69": [10.39, 4.69, 6.56], "Si70": [5.65, 3.52, 0.91], "Si71": [5.9, 1.73, 7.52], "Si72": [6.59, 2.67, 4.93], "Si73": [6.59, 6.4, 2.18], "Si74": [6.31, 0.56, 1.16], "Si75": [4.82, 4.06, 3.15], "Si76": [1.79, 0.45, 4.12], "Si77": [10.37, 7.54, 6.53], "Si78": [-0.01, 8.1, 9.4], "Si79": [3.89, 10.71, 10.58], "Si80": [7.62, 0.06, 3.66], "Si81": [3.29, 2.1, 8.67], "Si82": [8.79, 9.6, 5.28], "Si83": [3.92, 1.23, 2.32], "Si84": [9.26, 6.14, 0.75], "Si85": [4.81, 4.37, 8.78], "Si86": [4.87, 0.24, 4.88], "Si87": [9.22, 4.12, 10.12], "Si88": [6.03, 8.3, 4.73], "Si89": [10.08, 10.69, 10.61], "Si90": [1.87, 6.44, 5.35], "Si91": [4.15, 8.36, 6.25], "Si92": [1.65, 9.28, 5.99], "Si93": [9.28, 7.0, 3.66], "Si94": [0.86, 2.12, 6.69], "Si95": [7.5, 4.04, 7.65], "Si96": [10.61, 1.26, 3.86], "Si97": [2.34, 4.12, 7.06], "Si98": [3.67, 10.72, 7.55], "Si99": [4.69, 6.29, 10.82], "Si100": [10.53, 1.73, 9.34], "Si101": [10.69, 8.48, 1.47], "Si102": [2.33, 8.04, 0.41], "Si103": [8.66, 6.42, 8.5], "Si104": [7.6, 1.76, 9.76], "Si105": [0.05, 3.86, 1.82], "Si106": [10.28, 10.24, 7.7], "Si107": [1.23, 8.39, 3.25], "Si108": [1.76, 1.75, 0.3], "Si109": [2.42, 5.86, 2.42], "Si110": [3.47, 8.23, 9.07], "Li111": [6.46, 9.57, 8.79]}}, "gap_in_hse06_ev": 5.14, "gap_in_r2scan_ev": 4.16, "levels": [{"charges": "+1/0", "above_valence_edge_in_hse06_ev": 3.82, "below_conduction_edge_in_hse06_ev": 1.31, "above_valence_edge_in_r2scan_ev": 3.04, "notes_on_hse06": ["Here a carrier lies mainly on the film's atoms beyond the defect's first neighbours at charge 0, in a trap that the film has anyway or that the defect made."]}], "states_in_hse06": [{"charge": "+1", "unpaired_electrons": 0, "lowest_of_the_charges_tried_at_fermi_levels": "below 3.82 eV", "formation_energy_in_r2scan_ev": -3.53, "correction_included_in_hse06_ev": 0.36, "bonds_of_the_added_Li": "O at 1.94, O at 1.94, N at 2.09 Å", "other_minima": [{"uncorrected_energy_over_this_in_hse06_ev": 0.1, "unpaired_electrons": 0}], "unpaired_electrons_tried_in_either_method": [0], "starts": {"HSE06": 2, "r²SCAN": 11}, "largest_force_ev_per_angstrom": 0.023, "relaxed_positions_of_atoms_that_moved_over_0.15_angstrom": {"Li111": [5.76, 8.74, 10.65]}}, {"charge": "0", "unpaired_electrons": 1, "carriers": "some trapped elsewhere in the film", "lowest_of_the_charges_tried_at_fermi_levels": "above 3.82 eV", "formation_energy_in_r2scan_ev": -0.48, "bonds_of_the_added_Li": "O at 1.86, O at 1.98 Å", "atoms_with_most_spin": [{"atom": "Si79", "spin": 0.58, "from_the_added_atom_angstrom": 3.7, "bonds": "N at 1.71, N at 1.75, N at 1.76 Å"}], "unpaired_electrons_tried_in_either_method": [1], "starts": {"HSE06": 3, "r²SCAN": 23}, "largest_force_ev_per_angstrom": 0.013, "relaxed_positions_of_atoms_that_moved_over_0.15_angstrom": {"N1": [3.51, 0.8, 3.84], "N5": [3.3, 0.45, 8.98], "N34": [9.19, 0.96, 9.89], "N40": [9.31, 0.21, 4.42], "O49": [6.8, 0.83, 8.45], "O60": [7.77, 0.34, 2.26], "O61": [5.25, 0.1, 1.93], "O63": [6.97, 10.76, 10.65], "Si74": [6.61, 0.56, 1.16], "Si79": [3.78, 10.82, 10.56], "Si80": [7.66, 0.14, 3.84], "Si83": [4.02, 1.16, 2.22], "Si104": [7.56, 1.51, 9.8], "Li111": [7.03, 9.88, 9.01]}}]}